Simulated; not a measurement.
{"formula": "TlPt2Se3", "space_group": "P-3m1", "property": "lattice thermal conductivity", "of": {"temperature_K": 300}, "method": {"name": "the phonons' Boltzmann equation with three-phonon, four-phonon and isotope scattering, and wave-like tunnelling between branches, on forces from r²SCAN", "program": "The DFT code, phono3py 4.13 and FourPhonon 1.3, with our own scripts for the force constants", "known_error": "In our test of r²SCAN near 300 K on 44 crystals that are bonded in three dimensions, it lay typically 13% above single crystals' measured values and 50% above polycrystals', and one in ten was off by a factor of 2."}, "notes": ["The crystal is taken as perfectly ordered, and any mixing of its elements on one kind of site, as in a solid solution, would usually lower the conductivity, and greatly if their masses differ widely.", "The conductivity is a mean over directions, for the perfect lattice as it is at 0 K, whether or not that survives to this temperature.", "The force constants were fitted to the forces in 90 randomly displaced supercells, with Born charges found by perturbation theory with r²SCAN.", "The strongest bonds set the cubic forces' share, which says little of a loosely held atom.", "The carriers' medians are weighted by the heat that each mode carries, and that of the free path needn't be the product of the other two. These medians follow whichever modes still carry the heat, so more scattering can raise them.", "The carriers' speed along a direction is only its part that way, and the figures that name no direction are of the mean.", "Branches are counted from the lowest at each wavevector.", "The phonons' mesh has 729 wavevectors, and a listed mode's share of the heat is that of all its equivalent wavevectors together. The modes nearest Γ also stand for the longer waves that the mesh misses, so their shares, and those of the lowest frequencies, depend on the mesh.", "Tunnelling between branches is in the conductivity, and is left out of the shares of the heat and of the medians.", "An element's sites are numbered in the order in which the structure lists them.", "Wavevectors q are in the reciprocal axes of the conventional cell.", "The vibrations are calculated without spin–orbit coupling, which can shift them with such heavy atoms."], "caution": "The crystal's structure or ground state is in some doubt; see the notes after the results.", "values": {"conductivity_W_per_m_K": 2.7, "conductivity_by_axis_W_per_m_K": {"a": 3.9, "b": 3.9, "c": 0.4}, "isotopically_pure_conductivity_W_per_m_K": 2.9, "conductivity_in_100_nm_grains_W_per_m_K": 1.8, "conductivity_by_axis_within_one_100_nm_grain_W_per_m_K": {"a": 2.5, "b": 2.5, "c": 0.25}, "frequency_below_which_heat_is_carried_in_100_nm_grains_cm-1": {"50%": 33, "90%": 173}, "percent_of_heat_by_the_lowest_three_branches_in_100_nm_grains": 59, "lattice_thermal_diffusivity_mm2_per_s": 1.7, "isochoric_heat_capacity_MJ_per_m3_K": 1.64, "heat_carriers": {"median_free_path_nm": 34, "median_speed_km_per_s": 1.5, "median_lifetime_ps": 22, "percent_of_heat_capacity_that_carries_half_the_heat": 1.3}, "heat_carriers_along_the_best_direction": {"median_speed_km_per_s": 1.3, "median_lifetime_ps": 22, "percent_of_heat_capacity_that_carries_half_the_heat": 0.88}, "heat_carriers_along_the_worst_direction": {"median_speed_km_per_s": 0.68, "median_lifetime_ps": 32, "percent_of_heat_capacity_that_carries_half_the_heat": 0.26}, "frequency_below_which_heat_is_carried_cm-1": {"50%": 27, "90%": 142}, "percent_of_heat_by_frequency_cm-1": {"0 to 20": 36, "20 to 40": 36, "40 to 60": 5, "60 to 80": 3, "80 to 100": 3, "100 to 120": 1, "120 to 140": 6, "140 to 160": 3, "160 to 180": 3, "over 180": 5}, "percent_of_heat_by_branch": {"1": 17, "2": 27, "3": 28, "4": 2, "5": 0, "6": 0, "7 to 36": 26}, "modes_that_carry_the_most_heat": [{"branch": 3, "at": "q = (1/9, 0, 0)", "equivalent_wavevectors": 6, "frequency_cm-1": 19, "speed_km_per_s": 3.1, "lifetime_ps": 140, "percent_of_heat": 10.6}, {"branch": 3, "at": "q = (0, 1/9, 1/9)", "equivalent_wavevectors": 6, "frequency_cm-1": 19, "speed_km_per_s": 2.8, "lifetime_ps": 94, "percent_of_heat": 5.3}, {"branch": 2, "at": "q = (1/9, 0, 0)", "equivalent_wavevectors": 6, "frequency_cm-1": 11, "speed_km_per_s": 1.9, "lifetime_ps": 150, "percent_of_heat": 4.1}, {"branch": 2, "at": "q = (1/9, 0, 1/9)", "equivalent_wavevectors": 6, "frequency_cm-1": 11, "speed_km_per_s": 1.6, "lifetime_ps": 170, "percent_of_heat": 3.1}, {"branch": 3, "at": "q = (1/9, 0, 1/9)", "equivalent_wavevectors": 6, "frequency_cm-1": 21, "speed_km_per_s": 2.8, "lifetime_ps": 37, "percent_of_heat": 2.2}, {"branch": 2, "at": "q = (1/9, 1/9, 1/9)", "equivalent_wavevectors": 12, "frequency_cm-1": 20, "speed_km_per_s": 1.9, "lifetime_ps": 52, "percent_of_heat": 2.2}, {"branch": 3, "at": "q = (1/9, 1/9, 1/9)", "equivalent_wavevectors": 12, "frequency_cm-1": 31, "speed_km_per_s": 2.4, "lifetime_ps": 22, "percent_of_heat": 1.5}, {"branch": 2, "at": "q = (2/9, 0, 1/9)", "equivalent_wavevectors": 6, "frequency_cm-1": 21, "speed_km_per_s": 1.7, "lifetime_ps": 92, "percent_of_heat": 1.4}], "heat_capacity_weighted_anharmonic_linewidth_percent_of_frequency": 1.3, "cubic_forces_at_classical_thermal_displacements_percent_of_harmonic": 17, "four_phonon_percent_of_heat_carrying_phonons_scattering": 12, "tunnelling_percent_of_conductivity": 5}, "structure": {"cell": {"a": 7.465, "c": 6.019}, "sites": [["Tl", "2d", "1/3", "2/3", 0.3448], ["Pt", "1a", 0, 0, 0], ["Pt", "3e", 0.5, 0, 0], ["Se", "6i", 0.1695, 0.8305, 0.7916]], "relaxed_in": "r²SCAN", "starting_structure": "a calculated one from the Materials Project"}, "ground_state": {"method": "r²SCAN", "program": "dft", "energy_above_hull_meV_per_atom": 0, "magnetic_order": "none"}, "notes_on_the_results": {"notes": ["The conductivity would be 16% higher without four-phonon scattering, and 1% lower in the relaxation-time approximation.", "Our own correction for the longest sound waves, which phono3py's mesh samples poorly, gives 11% of the conductivity.", "The grains' walls are taken to scatter every phonon. The conductivity in grains includes 0.12 W/(m K) of tunnelling, which was calculated again with the walls' scattering added to the modes' widths. The values by axis within one grain include tunnelling.", "Tunnelling isn't calculated again for the mean values without four-phonon scattering and with one isotope of each element, but is held at 0.12 W/(m K).", "By the fitted force constants, the lowest optical mode at Γ is 48 cm⁻¹, moving the atoms mostly perpendicular to c, with 68% of its kinetic energy on Tl, 21% on Pt (15% on Pt2) and 11% on Se; and the lowest mode of the waves that double the cell, at A, is 20 cm⁻¹, moving the atoms mostly perpendicular to c, with 49% of its kinetic energy on Pt (38% on Pt2 and 11% on Pt1), 28% on Se and 23% on Tl. Under 40 cm⁻¹ the fit can be off by tens of cm⁻¹, and can hide a weak instability. A mode can be low because its atoms are heavy, so these shares needn't show which atom is held most loosely.", "A separate calculation of its harmonic spectrum, by frozen waves, found no imaginary mode at its own wavevectors.", "The remaining notes are on the crystal's structure and ground state.", "Without spin–orbit coupling, a narrow gap in r²SCAN of a compound of Sb, Te, Hg or Tl can be too wide as well as too narrow."]}, "run_times": {"this_property": ["Drawing of randomly displaced supercells: 2 s on 4 vCPUs (AMD EPYC).", "r²SCAN single point, 92 runs: from 9 s (48 atoms, 6 k-points) to 46 s (60 atoms, 12 k-points) on 16 vCPUs (AMD EPYC), summing to 33 min.", "r²SCAN single point, 2 runs (36 atoms, 2×2×2 k-mesh): 48 to 56 s each on 4 vCPUs (Intel Xeon).", "r²SCAN DFPT permittivity and Born charges with their ground state (12 atoms, 5×5×5 k-mesh, 175-point k-mesh for the density and further k-points of its own for the field's response): 1.8 min on 16 vCPUs (AMD EPYC).", "phono3py and FourPhonon, phonon Boltzmann transport with three-phonon scattering and randomly sampled four-phonon processes, after a fit of force constants to given forces (12 atoms, 729 three-phonon q-points): 4.3 min on 16 vCPUs (AMD EPYC).", "Together these used 11 vCPU-hours."]}}